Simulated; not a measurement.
{"material": "amorphous SiO₂/largely crystalline HfO₂ with an oxide layer of 75% Y and 25% B", "family": "dipole layers between amorphous silica and largely crystalline hafnia", "design": {"dopant": "Y", "codopant": "B", "share": 25}, "added_cations_1e14_per_cm2": {"B": 1.81, "Y": 5.44}, "method": "Learned potentials made this structure. NEP89 quenched the two films, and PET-MAD relaxed them, and then, with every mass set to 25 u, melted the middle of the stack at 5000 K, held it at 3200 K for 4.5 ps, cooled it to 1400 K in 9 ps and then to 100 K, and relaxed it. r²SCAN at 500 eV (PAW, Γ point, dipole correction) then relaxed it for up to 12 steps, towards 0.12 eV/Å. Atoms tagged 0 stayed where the potentials put them, and those tagged 2 moved as one body. The undoped stacks' and crystalline oxides' values were calculated beforehand in the DFT code, with the same PAW files. A threshold shift is the vacuum step of a blank, which is the same stack with a layer of HfO₂, less this stack's.", "check_against_measurements": "This method missed its check: for six elements, differences between mean shifts were 0.32 V off, where 0.25 was allowed and predicting no change gives 0.44. That supports a large change's direction, and not its size. The other quantities are unchecked. No measured shift was compared for B. Measured with Y alone, in other stacks: −0.14 V for 0.1 nm of its oxide, and −0.22 V for 0.7 nm (Zheng et al., IEEE Transactions on Electron Devices, 2022).", "limits": "There is no silicon channel, gate metal or fixed charge, and the layer was put at the interface by hand. The potentials have no explicit long-range electrostatics. PET-MAD's energies favour large dipoles more than r²SCAN's do, so it probably exaggerates differences between layers. The slab's free faces can set its gap. The melt's height is fixed by an assumed volume for each oxide, which the added thickness mostly repeats.", "note": "This is one small glass. Its step scatters from glass to glass by 0.6 to 1.2 V, depending on the layer, so only the mean of many is a prediction. A state's shares are as the DFT code divides it among the atoms, and another division would give other shares.", "zero_of_the_shifts": "The blank only adds HfO₂ to HfO₂, which should shift nothing, yet its vacuum step lies 0.26 ± 0.05 V from that of the stack with no layer, for an unknown cause. So the zero of these shifts is unsure by about that much, and those from the blank were mostly more negative than the measured ones.", "threshold_shift_of_all_cells_V": {"mean": -0.289, "standard_error": 0.069, "cells": 127, "mean_from_the_stack_with_no_layer": -0.021}, "r2SCAN": {"vacuum_step_hafnia_less_silica_eV": -2.223, "slab_gap_eV": 4.021, "highest_filled_state_shares": {"O": 0.94, "Si": 0.04, "Hf": 0.0, "Y": 0.01, "B": 0.0}, "lowest_empty_state_shares": {"O": 0.39, "Si": 0.0, "Hf": 0.6, "Y": 0.0, "B": 0.0}, "threshold_shift_V": 1.216, "largest_force_left_eV_per_angstrom": 0.923, "dopants": {"B": {"effective_coordination_number": 2.97, "oxygen_bond_angstrom": 1.374, "share_of_its_oxygens_on_Si": 0.4, "share_of_its_oxygens_on_Hf": 0.4}, "Y": {"effective_coordination_number": 5.26, "oxygen_bond_angstrom": 2.259, "share_of_its_oxygens_on_Si": 0.25, "share_of_its_oxygens_on_Hf": 0.79}}, "Si_O_Si_bridges": 44, "oxygens_on_one_Si": 9, "O_O_bonds": 0}, "structure_from_the_learned_potentials": {"cell_angstrom": [10.5, 10.5, 29.0], "elements": "O Si O Si O O O O O O Si O Si O O O O Si O Si O O O Si O O Si O O O O Si Si Si O O Si O Si O O O O O O O Si Si Si O Si O Si Si O Si O O O O Si O Si Si O O O O O O Si O O Hf O O Hf Hf Hf Hf O Hf O O Hf O Hf Hf Hf Hf O Hf O O O Hf O O Hf Hf O O O O O O O O O O O Hf Hf O O O O O Hf O Hf Hf O Hf Hf O O O Hf O O O O O O O Hf O O O O O O O O Y B O O Y B O Y Y O O O Y O O O Y O O", "tags": "01110011101001001010010001100110000011100011000111010000011110111111101121121222211212222111122112211222212212121121222121121112222112111112121111111111111111111111", "positions_angstrom": [[3.092, 1.121, 7.669], [1.558, 6.306, 14.258], [5.274, 5.921, 9.993], [6.567, 9.284, 11.167], [2.183, 6.984, 5.878], [3.866, 6.94, 7.918], [1.599, 2.242, 9.602], [10.129, 7.967, 10.296], [3.911, 2.084, 10.49], [9.058, 6.115, 8.587], [1.724, 10.043, 11.091], [5.565, 9.463, 7.51], [1.804, 0.98, 8.634], [0.424, 5.421, 10.384], [3.583, 2.873, 5.855], [0.832, 9.074, 6.516], [8.956, 1.704, 10.39], [8.568, 6.41, 7.076], [2.066, 10.135, 9.514], [7.041, 9.083, 8.072], [3.903, 4.361, 8.152], [10.1, 8.548, 13.135], [1.005, 6.893, 8.189], [4.42, 4.039, 6.638], [9.868, 6.897, 6.187], [8.065, 9.221, 11.803], [5.369, 1.838, 11.143], [9.535, 0.22, 5.508], [8.294, 2.97, 8.137], [0.631, 2.527, 11.791], [5.692, 7.997, 11.699], [8.001, 0.454, 6.041], [0.483, 0.132, 6.243], [3.167, 1.306, 6.064], [6.786, 10.088, 5.303], [8.024, 4.979, 6.454], [1.827, 5.417, 11.224], [6.613, 5.469, 12.248], [8.166, 5.192, 11.99], [7.524, 7.674, 7.318], [7.779, 2.079, 5.862], [0.487, 0.898, 7.69], [6.907, 8.947, 9.629], [8.792, 6.644, 11.859], [7.997, 10.326, 7.57], [5.934, 3.531, 6.844], [3.774, 6.914, 6.274], [8.006, 2.862, 9.787], [2.33, 2.327, 11.07], [2.262, 8.811, 11.908], [7.532, 3.424, 6.786], [4.238, 5.876, 12.54], [3.947, 5.738, 9.025], [5.308, 9.598, 5.913], [4.627, 8.132, 5.562], [0.841, 7.464, 6.665], [4.285, 0.281, 5.496], [6.474, 2.43, 10.079], [0.126, 10.43, 11.198], [5.279, 2.739, 12.498], [9.981, 1.364, 11.58], [4.343, 5.45, 5.81], [10.402, 6.618, 9.386], [5.418, 6.376, 11.573], [8.348, 4.167, 10.757], [1.475, 6.163, 12.63], [2.538, 3.946, 11.626], [2.797, 6.032, 10.111], [5.807, 0.222, 11.376], [1.712, 0.873, 5.431], [9.354, 8.177, 11.765], [8.887, 4.653, 13.436], [3.72, 2.94, 21.69], [6.424, 1.3, 18.439], [7.785, 2.869, 17.985], [8.92, 8.186, 23.645], [0.968, 1.03, 17.04], [10.217, 2.935, 23.273], [2.306, 8.188, 22.172], [4.969, 2.936, 23.275], [6.44, 9.936, 21.883], [4.054, 4.026, 13.428], [9.451, 1.344, 13.119], [8.969, 6.435, 21.687], [9.197, 2.867, 19.524], [8.92, 1.188, 23.645], [10.217, 6.435, 23.273], [10.218, 9.934, 23.274], [7.554, 1.186, 22.169], [1.275, 8.306, 17.166], [2.409, 8.161, 20.102], [3.434, 2.765, 19.381], [5.404, 6.144, 18.72], [8.969, 9.934, 21.688], [3.671, 8.188, 23.648], [6.658, 4.584, 18.281], [4.734, 3.625, 15.242], [3.67, 4.692, 23.649], [2.304, 4.689, 22.173], [6.522, 8.043, 18.554], [7.752, 4.661, 19.973], [0.861, 4.686, 23.695], [3.67, 1.189, 23.648], [8.92, 4.687, 23.646], [1.192, 6.438, 21.884], [2.563, 2.808, 14.118], [8.97, 2.936, 21.687], [6.114, 8.185, 23.693], [2.698, 2.269, 17.5], [6.442, 2.935, 21.884], [2.876, 6.938, 17.587], [4.968, 9.935, 23.274], [3.779, 1.877, 15.622], [5.235, 3.256, 18.569], [6.113, 1.185, 23.696], [10.252, 1.293, 18.76], [1.191, 2.936, 21.886], [1.192, 9.938, 21.885], [7.555, 4.686, 22.17], [4.778, 0.979, 19.508], [2.304, 1.187, 22.174], [5.723, 9.742, 15.496], [7.937, 8.061, 20.005], [7.554, 8.186, 22.17], [3.391, 9.966, 19.607], [8.631, 6.203, 15.363], [0.225, 5.338, 14.697], [3.72, 9.937, 21.69], [4.968, 6.435, 23.273], [6.44, 6.435, 21.883], [3.72, 6.438, 21.689], [4.355, 8.346, 14.774], [2.875, 5.529, 14.748], [0.862, 8.186, 23.697], [5.957, 8.049, 16.671], [2.333, 1.2, 20.089], [3.567, 6.594, 19.483], [2.864, 4.698, 19.872], [10.369, 4.361, 19.22], [0.862, 1.185, 23.697], [10.474, 7.99, 18.604], [6.113, 4.684, 23.695], [2.247, 9.858, 17.932], [10.46, 9.765, 16.557], [4.568, 0.491, 14.349], [9.18, 9.894, 19.384], [9.352, 5.461, 14.477], [7.286, 9.941, 18.164], [4.83, 8.528, 19.409], [0.377, 2.983, 13.97], [7.739, 6.029, 16.393], [2.402, 0.836, 11.926], [2.916, 9.625, 13.798], [9.503, 6.273, 19.542], [8.032, 6.387, 17.718], [7.789, 1.223, 20.049], [2.192, 0.479, 15.454], [4.47, 6.513, 15.948], [7.461, 9.828, 14.789], [5.344, 0.862, 16.756], [10.352, 1.941, 15.736], [9.47, 10.11, 14.502], [6.579, 5.327, 16.281], [1.48, 7.718, 15.086]]}, "structure_after_r2SCAN": {"cell_angstrom": [10.5, 10.5, 29.0], "elements": "O Si O Si O O O O O O Si O Si O O O O Si O Si O O O Si O O Si O O O O Si Si Si O O Si O Si O O O O O O O Si Si Si O Si O Si Si O Si O O O O Si O Si Si O O O O O O Si O O Hf O O Hf Hf Hf Hf O Hf O O Hf O Hf Hf Hf Hf O Hf O O O Hf O O Hf Hf O O O O O O O O O O O Hf Hf O O O O O Hf O Hf Hf O Hf Hf O O O Hf O O O O O O O Hf O O O O O O O O Y B O O Y B O Y Y O O O Y O O O Y O O", "tags": "01110011101001001010010001100110000011100011000111010000011110111111101121121222211212222111122112211222212212121121222121121112222112111112121111111111111111111111", "positions_angstrom": [[3.092, 1.121, 7.669], [1.339, 5.543, 14.052], [5.27, 5.872, 9.979], [6.615, 9.046, 11.204], [2.183, 6.984, 5.878], [3.866, 6.94, 7.918], [1.812, 2.102, 9.748], [10.104, 7.677, 10.383], [4.004, 1.996, 11.178], [9.058, 6.115, 8.587], [1.572, 9.718, 10.76], [5.565, 9.463, 7.51], [1.804, 0.98, 8.634], [0.432, 5.162, 10.198], [3.583, 2.873, 5.855], [0.832, 9.074, 6.516], [8.868, 1.589, 10.314], [8.568, 6.41, 7.076], [2.042, 9.988, 9.256], [7.041, 9.083, 8.072], [3.903, 4.361, 8.152], [10.288, 8.499, 13.109], [1.005, 6.893, 8.189], [4.42, 4.039, 6.638], [9.868, 6.897, 6.187], [8.057, 8.67, 11.913], [5.613, 1.646, 11.321], [9.535, 0.22, 5.508], [8.294, 2.97, 8.137], [0.53, 2.182, 11.797], [5.501, 7.92, 11.694], [8.001, 0.454, 6.041], [0.483, 0.132, 6.243], [3.167, 1.306, 6.064], [6.786, 10.088, 5.303], [8.024, 4.979, 6.454], [1.778, 5.172, 11.109], [6.806, 5.701, 12.071], [8.208, 4.977, 11.947], [7.524, 7.674, 7.318], [7.779, 2.079, 5.862], [0.487, 0.898, 7.69], [6.973, 8.869, 9.643], [9.231, 6.22, 12.237], [7.997, 10.326, 7.57], [5.934, 3.531, 6.844], [3.774, 6.914, 6.274], [7.944, 2.766, 9.728], [2.263, 2.005, 11.355], [2.009, 8.384, 11.47], [7.532, 3.424, 6.786], [4.412, 5.475, 12.591], [3.947, 5.738, 9.025], [5.308, 9.598, 5.913], [4.627, 8.132, 5.562], [0.841, 7.464, 6.665], [4.285, 0.281, 5.496], [6.417, 2.271, 10.017], [-0.02, 10.19, 10.805], [5.89, 2.564, 12.645], [9.884, 1.052, 11.415], [4.343, 5.45, 5.81], [10.437, 6.464, 9.343], [5.399, 6.269, 11.562], [8.282, 4.099, 10.612], [1.441, 5.978, 12.489], [2.402, 3.757, 11.617], [2.802, 5.893, 10.13], [6.059, 0.059, 11.479], [1.712, 0.873, 5.431], [9.473, 7.813, 11.885], [8.51, 4.036, 13.286], [3.336, 2.032, 21.208], [6.073, 0.43, 17.972], [7.422, 1.964, 17.482], [8.537, 7.279, 23.162], [0.64, 0.245, 16.826], [9.834, 2.027, 22.791], [1.922, 7.28, 21.69], [4.586, 2.028, 22.792], [6.057, 9.028, 21.4], [4.102, 3.479, 13.106], [9.314, 0.862, 12.926], [8.586, 5.527, 21.205], [8.787, 2.011, 19.058], [8.536, 0.281, 23.162], [9.834, 5.527, 22.79], [9.835, 9.027, 22.791], [7.171, 0.278, 21.687], [0.936, 7.462, 16.891], [2.068, 7.288, 19.608], [3.14, 1.89, 18.958], [5.0, 5.247, 18.047], [8.586, 9.027, 21.205], [3.288, 7.281, 23.166], [6.305, 3.688, 17.704], [4.426, 2.95, 15.051], [3.287, 3.784, 23.167], [1.921, 3.781, 21.691], [6.213, 7.196, 18.012], [7.34, 3.766, 19.462], [0.478, 3.778, 23.213], [3.287, 0.281, 23.165], [8.537, 3.78, 23.163], [0.809, 5.53, 21.402], [2.607, 2.119, 13.462], [8.587, 2.028, 21.204], [5.73, 7.277, 23.211], [2.364, 1.514, 17.098], [6.059, 2.027, 21.402], [2.467, 6.052, 17.204], [4.585, 9.027, 22.792], [3.467, 1.178, 15.189], [4.918, 2.366, 18.146], [5.73, 0.278, 23.213], [9.916, 0.435, 18.499], [0.808, 2.028, 21.403], [0.808, 9.03, 21.402], [7.172, 3.778, 21.687], [4.472, 0.089, 19.1], [1.921, 0.279, 21.691], [5.222, 8.973, 15.004], [7.531, 7.193, 19.557], [7.171, 7.278, 21.688], [3.112, 9.073, 19.129], [8.687, 5.463, 15.26], [0.083, 4.446, 14.276], [3.336, 9.029, 21.207], [4.585, 5.527, 22.791], [6.057, 5.528, 21.4], [3.337, 5.531, 21.207], [3.66, 7.649, 14.618], [2.629, 4.708, 14.458], [0.479, 7.278, 23.215], [5.704, 7.256, 16.116], [2.002, 0.288, 19.597], [3.247, 5.698, 18.997], [2.528, 3.804, 19.428], [9.965, 3.489, 18.709], [0.479, 0.277, 23.215], [10.089, 7.158, 18.294], [5.73, 3.777, 23.213], [2.046, 9.049, 17.395], [10.149, 9.011, 16.318], [4.037, -0.274, 13.949], [8.826, 9.016, 18.931], [9.205, 4.703, 14.248], [6.965, 9.085, 17.688], [4.499, 7.592, 18.905], [0.397, 2.111, 13.974], [7.565, 5.241, 16.022], [2.21, 0.352, 11.758], [2.195, 8.889, 13.47], [9.122, 5.399, 19.108], [7.654, 5.598, 17.379], [7.398, 0.351, 19.587], [1.61, 0.166, 14.954], [4.17, 5.736, 15.599], [6.99, 9.265, 14.383], [4.909, 0.007, 16.34], [9.904, 1.164, 15.638], [8.994, 9.773, 14.406], [6.482, 4.494, 15.752], [0.996, 6.843, 14.958]]}, "run_times": ["melt and quench of 2 cells with the learned potential PET-MAD, 64 runs (164 atoms): 1,966 to 5,581 s each on 4 vCPUs (AMD EPYC, Intel Xeon).", "r²SCAN relaxation, 127 runs (164 atoms): 121 to 955 s each on 16 vCPUs (AMD EPYC, Intel Xeon).", "HSE06 single point, 4 runs (164 atoms): 541 to 671 s each on 16 vCPUs (AMD EPYC)."]}